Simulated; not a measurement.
{"formula": "AuNbS3", "space_group": "P2_1/m", "property": "effective masses", "method": {"name": "r²SCAN+rVV10 without spin–orbit coupling or phonons, as the bare bands' conductivity masses, averaged over each edge's carriers at 300 K", "program": "The DFT code and BoltzTraP2 26.3.1"}, "notes": ["The layers lie in the ab plane.", "A carrier's mass is the harmonic mean over directions.", "The distance to the next band is the least at one k-point, among the states within 0.1 eV of the edge.", "Coordinates of k are in the reciprocal axes of the conventional cell."], "caution": "Some of these results are doubtful; see the notes after them.", "structure": {"cell": {"a": 7.474, "b": 3.288, "c": 9.065, "beta": 108.32}, "sites": [["Au", "2e", 0.0108, 0.25, 0.2969], ["Nb", "2e", 0.5323, 0.25, 0.8032], ["S", "2e", 0.3279, 0.25, 0.3338], ["S", "2e", 0.3235, 0.25, 0.9881], ["S", "2e", 0.7182, 0.25, 0.3275]], "relaxed_in": "r²SCAN+rVV10", "starting_structure": "a calculated one from the Alexandria database"}, "values": {"electron_mass_mₑ": 0.56, "electron_masses_by_direction_mₑ": {"along b": 0.39, "at 10° from [101]": 0.62, "along [10−1]": 0.87}, "electron_mass_within_layers_mₑ": 0.51, "electron_density_of_states_mass_mₑ": 0.93, "effective_density_of_conduction_states_at_300_K_per_cm3": 2.2e+19, "conduction_bottom_at": "near k = (0.06, 0, 0.3)", "distance_to_the_next_conduction_band_eV": 0.01, "hole_mass_mₑ": 0.29, "hole_masses_by_direction_mₑ": {"along b": 0.11, "at 6° from a": 1.9, "at 6° from the normal to the ab plane": 6.1}, "hole_mass_within_layers_mₑ": 0.2, "hole_density_of_states_mass_mₑ": 0.9, "effective_density_of_valence_states_at_300_K_per_cm3": 2.1e+19, "valence_top_at": "zone-boundary point k = (0.5, 0, 0)", "distance_to_the_next_valence_band_eV": 0.58}, "ground_state": {"method": "r²SCAN+rVV10", "program": "dft", "energy_above_hull_meV_per_atom": 83, "magnetic_order": "none"}, "notes_on_the_results": {"notes": ["The gap of these bands, 0.16 eV, is well under HSE06's with spin–orbit coupling, 0.52, so a light band's mass is probably too light.", "The remaining notes are on the crystal's structure and ground state.", "In r²SCAN+rVV10, a gap as narrow as this crystal's is often half the real one, or less."], "on_the_method": {"known_error": "These bands' gap is far from HSE06's, which our tests don't cover, and a light band's mass can then be off by a factor of two or more."}}, "run_times": {"this_property": ["r²SCAN+rVV10 single point with band energies, 5 runs (10 atoms, 120 k-points): from 8 s (bands at 78 k-points) to 13 s (bands at 320 k-points) on 16 vCPUs (AMD EPYC), summing to 56 s.", "r²SCAN+rVV10 single point with band energies (10 atoms, 120 k-points, bands at 1 k-point): 9 s on 4 vCPUs (AMD EPYC).", "BoltzTraP2, band interpolation and Boltzmann transport (10 atoms, 4 bands, 577 irreducible k-points): 6 s on 4 vCPUs (AMD EPYC).", "Together these used 16 vCPU-minutes."]}}